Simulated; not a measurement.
{"formula": "Ba2CoMoO6", "space_group": "Fm-3m", "property": "refractive index and optical absorption", "method": {"name": "r²SCAN+U by independent particles, moved to HSE06's gap, without excitons, local fields, phonons or spin–orbit coupling", "program": "dft", "known_error": "We have no test on magnets, and in our tests on 54 other crystals with direct gaps over 1.2 eV, it missed the refractive index measured below the gap by 3% on average."}, "notes": ["In a magnet one shift for all transitions is crude, and those within an ion's own shell, which colour many such crystals, are missing. Its magnetic order, with its orbitals, has less symmetry than the given structure, and so adds to any difference between polarisations. Domains, or warmth, would average that part out.", "The onsets share the error of HSE06's gap. In our tests on 44 magnetic insulators of 3d metals, HSE06 missed the measured gap, mostly an edge of absorption, by 0.7 eV on average, and was usually too wide.", "The remaining notes are on the crystal's structure and ground state.", "In our tests on oxides, the gap in r²SCAN with a U missed measured ones by 0.5 eV on average, and was about as often too wide as too narrow.", "r²SCAN+U can choose the wrong magnetic order, or give one to a crystal that really has none."], "caution": "Some of these results are doubtful; see the notes after them.", "structure": {"cell": {"a": 8.104}, "sites": [["Ba", "8c", 0.25, 0.25, 0.25], ["Co", "4a", 0, 0, 0], ["Mo", "4b", 0.5, 0.5, 0.5], ["O", "24e", 0.2623, 0, 0]], "relaxed_in": "r²SCAN+U (U = 2.3 eV on Co and 2.7 eV on Mo)", "starting_structure": "a measured one from the Crystallography Open Database"}, "values": {"refractive_index_at_long_wavelengths": 2.33, "electronic_permittivity": 5.41, "refractive_index_at_589_nm": 2.47, "abbe_number": 11, "onset_of_direct_absorption_at_1_per_μm_eV": 3.05, "onset_above_band_gap_eV": 0.28, "onset_of_direct_absorption_at_10_per_μm_eV": 3.21, "direct_absorption_at_589_nm_per_μm": 0, "efficiency_of_an_ideal_solar_cell_0.5_μm_thick_by_direct_absorption_percent": 4.0}, "ground_state": {"method": "r²SCAN+U", "program": "dft", "energy_above_hull_meV_per_atom": 0, "magnetic_order": "antiferromagnetic"}, "notes_on_the_results": {"notes": ["Every transition is moved up by 0.63 eV, which makes the least direct gap 2.83 eV, as in HSE06. The band gap in HSE06 is 2.77 eV, and without phonons nothing is absorbed between the two.", "The transition across r²SCAN+U's least direct gap is forbidden or nearly so: its Kane energy 2|p|²/m is under 0.01 eV. The first transition at that point whose mean Kane energy is 1 eV or more lies 1.38 eV higher.", "Some polarisation reaches 1 per μm at 3.02 eV, and at 3.12 eV all of them do, a spread of 0.10 eV.", "Up to 10 eV, the mean ε₂, smoothed, has peaks of 3.6 at 3.6 eV and 9.1 at 5.0 eV.", "Sunlight (AM1.5G) offers 3.3 mA/cm² above the band gap of 2.77 eV, of which a film 500 nm thick on a mirror, with no reflection at its front, absorbs 1.8. With only the radiative loss of a perfect absorber with that gap, a film's efficiency would be 4.0%.", "The order of its spins splits polarisations that the given structure makes alike, so the spread of the onsets is unsure, and the birefringence may owe something to that order."]}, "run_times": {"this_property": ["HSE06 single point with band energies (20 atoms, 30 k-points, bands at 3 k-points, spin-polarised): 4.9 min on 16 vCPUs (AMD EPYC).", "r²SCAN+U single point with independent-particle optics, 2 runs (20 atoms, 200 k-points, spin-polarised): 46 s (1 k-point for the optics, 69 empty bands) and 19 min (99 empty bands) on 16 vCPUs (AMD EPYC).", "Together these used 6.6 vCPU-hours."]}}